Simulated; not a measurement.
{"formula": "Ba2LaInSe5", "space_group": "Cmc2_1", "property": "refractive index and optical absorption", "method": {"name": "r²SCAN+rVV10 by independent particles, moved to HSE06's gap, without excitons, local fields, phonons or spin–orbit coupling", "program": "dft", "known_error": "In our tests on 54 crystals with direct gaps over 1.2 eV, it missed the refractive index measured below the gap by 3% on average, while Abbe numbers were about a quarter too high, and absorption near the edge was often only half the measured."}, "notes": ["r²SCAN+rVV10 misplaces the f levels of La, so the transitions from or to them are unreliable.", "The onsets share the error of HSE06's gap. In our tests on 150 semiconductors to which it gave 1 to 4 eV, HSE06 missed the measured gap by 0.3 eV on average, and was up to about 1 eV too narrow in ionic ones.", "The remaining notes are on the crystal's structure and ground state.", "The gap in r²SCAN+rVV10 is typically 20 to 30% too narrow, by our tests."], "caution": "Some of these results are doubtful; see the notes after them.", "values": {"refractive_index_at_long_wavelengths": 2.48, "electronic_permittivity": 6.15, "refractive_index_at_589_nm": 2.76, "refractive_index_at_589_nm_by_polarisation": {"along a": 2.81, "along b": 2.65, "along c": 2.8}, "birefringence_at_long_wavelengths": 0.073, "birefringence_at_589_nm": 0.159, "abbe_number": null, "onset_of_direct_absorption_at_1_per_μm_eV": 2.06, "onset_above_band_gap_eV": 0.14, "onset_of_direct_absorption_at_10_per_μm_eV": 3.45, "direct_absorption_at_589_nm_per_μm": 1.5, "efficiency_of_an_ideal_solar_cell_0.5_μm_thick_by_direct_absorption_percent": 20.4}, "structure": {"cell": {"a": 4.371, "b": 19.093, "c": 13.319}, "sites": [["Ba", "4a", 0, 0.1147, 0], ["Ba", "4a", 0, 0.1285, 0.3655], ["La", "4a", 0, 0.2103, 0.6643], ["In", "4a", 0, 0.4501, 0.2454], ["Se", "4a", 0, 0.0451, 0.6343], ["Se", "4a", 0, 0.291, 0.015], ["Se", "4a", 0, 0.3175, 0.3191], ["Se", "4a", 0, 0.3615, 0.6805], ["Se", "4a", 0, 0.4945, 0.9179]], "relaxed_in": "r²SCAN+rVV10", "starting_structure": "a calculated one from the Alexandria database"}, "ground_state": {"method": "r²SCAN+rVV10", "program": "dft", "energy_above_hull_meV_per_atom": 3, "magnetic_order": "none"}, "notes_on_the_results": {"notes": ["Every transition is moved up by 0.45 eV, which makes the least direct gap 1.91 eV, as in HSE06. That is also its band gap.", "The transition across r²SCAN+rVV10's least direct gap, at Γ, is weak: its Kane energy 2|p|²/m is 1.00 eV, as a mean over polarisations (0.00 along a, 3.0 along b and 0.00 along c). The first transition at that point whose mean Kane energy is 1 eV or more lies 0.13 eV higher.", "Some polarisation reaches 1 per μm at 1.95 eV, and at 2.09 eV all of them do, a spread of 0.14 eV. By axis, it is first reached at 2.08 eV along a, 1.95 eV along b and 2.09 eV along c.", "Up to 9 eV, the mean ε₂, smoothed, has peaks of 8.6 at 4.8 eV and 8.9 at 6.3 eV.", "Light of 589 nm lies above the direct gap, so the index there is the real part of a complex one, which we haven't tested and which can change fast with the wavelength. The mean index rises by 0.0979 from 656 to 486 nm, for an Abbe number of 17.9, which doesn't count, since the crystal absorbs at or near those wavelengths.", "Sunlight (AM1.5G) offers 16.7 mA/cm² above the band gap of 1.91 eV, of which a film 500 nm thick on a mirror, with no reflection at its front, absorbs 13.8. With only the radiative loss of a perfect absorber with that gap, a film's efficiency would be 20.4%.", "Spin–orbit coupling, which is left out, narrows the band gap by 0.09 eV, and may move the onsets by as much."]}, "run_times": {"this_property": ["HSE06 single point with band energies (18 atoms, 24 k-points, bands at 3 k-points): 52 s on 32 vCPUs (AMD EPYC).", "r²SCAN+rVV10 single point with independent-particle optics, 2 runs (18 atoms, 40 k-points): 1.9 min (1 k-point for the optics, 73 empty bands) and 31 min (141 empty bands) on 4 vCPUs (AMD EPYC).", "Together these used 2.7 vCPU-hours."]}}